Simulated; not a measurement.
{"formula": "CsFe3(SeO3)2F6", "space_group": "P-3m1", "property": "surface energy and band edges", "of": {"face": "(1 0 -1 2)", "termination": "F, with O at 0.40 Å beneath it as cut"}, "method": {"name": "r²SCAN+U (U = 2.5 eV on Fe) on a slab, with HSE06 for the band edges that are marked so", "program": "dft", "known_error": "Magnets with a gap are untested, and on ten faces of other crystals ionisation energies were on average 0.8 eV too low in r²SCAN and 0.4 eV off in HSE06, and up to 1.7 and 1.1 too low. No slab in those tests had a U."}, "notes": ["The slab was started in the crystal's magnetic order, and no other was tried at the face.", "The band edges are the crystal's own, and leave out the face's states in the gap.", "The moments are sizes, for each element's outermost atoms, however deep those lie. Each is within a sphere whose radius is about 0.4 of its atom's shortest bond, so a change in that bond at the face changes the value by that alone.", "The cut breaks 5.1 Cs–O (3.34 Å), 2.6 Fe–F (1.94 Å) and 2.6 Fe–O (1.96 Å) bonds per nm², for the two new faces together.", "With a U, the d or f electrons at a face may have several states, and no other was sought.", "The slab is bare and stoichiometric. A learned potential (PET-OMat) chose its cut and starting positions, from which r²SCAN+U relaxed it, with its middle held. A reconstruction may have been missed.", "The remaining notes are on the crystal's structure and ground state.", "In our tests on oxides, the gap in r²SCAN with a U missed measured ones by 0.5 eV on average, and was about as often too wide as too narrow.", "r²SCAN+U can choose the wrong magnetic order, or give one to a crystal that really has none."], "caution": "Some of these results are doubtful; see the notes after them.", "structure": {"cell": {"a": 5.48, "c": 10.598}, "sites": [["Cs", "1a", 0, 0, 0], ["Fe", "1b", 0, 0, 0.5], ["Fe", "2d", "1/3", "2/3", 0.2775], ["Se", "2d", "1/3", "2/3", 0.7436], ["O", "6i", 0.4917, 0.5083, 0.8202], ["F", "6i", 0.1667, 0.8333, 0.3947]], "relaxed_in": "r²SCAN+U (U = 2.5 eV on Fe)", "starting_structure": "a calculated one from the Open Quantum Materials Database", "slab": {"atoms": 90, "thickness_A": 17.7, "surface_cell": {"a": 5.48, "b": 14.23, "gamma": 90.0}}}, "values": {"surface_energy_J_per_m2": 0.61, "ionisation_energy_eV": 7.82, "electron_affinity_eV": 5.21, "ionisation_energy_hse06_eV": 8.63, "electron_affinity_hse06_eV": 4.89, "gap_at_face_eV": 0.71, "filled_surface_states_above_valence_top_eV": 1.33, "empty_surface_states_below_conduction_bottom_eV": 0.57, "tensile_surface_stress_averaged_over_directions_N_per_m": 0.5, "outer_atoms_move_out_from_slab_middle_A": {"F": 0.0}, "moment_within_spheres_of_topmost_atoms_μB": {"Fe": 3.92}, "their_moment_within_spheres_in_the_crystal_μB": {"Fe": 4.02}}, "ground_state": {"method": "r²SCAN+U", "program": "dft", "energy_above_hull_meV_per_atom": 0, "magnetic_order": "ferrimagnetic", "kind_of_order_is_decided_in_this_method": false}, "notes_on_the_results": {"notes": ["The surface stress isn't converged with thickness: a thinner slab gives 0.2 N/m.", "Another cut of this face gives 0.52 J/m².", "The remaining notes are on the crystal's structure and ground state.", "The magnetic order is undecided, since the lowest states are too close to rank with confidence."]}, "run_times": {"this_property": ["The learned potential PET-OMat, first guess at the structure, which DFT may not use (18 atoms): 10 s on 4 vCPUs (AMD EPYC).", "The learned potential PET-OMat, screening and relaxations of candidate slabs, 5 runs: from 87 s (at most 96 atoms, 1 face) to 5.4 min (at most 96 atoms, 12 faces) on 16 vCPUs, summing to 15 min.", "r²SCAN+U relaxation in a fixed cell, 8 runs (spin-polarised, cell with vacuum): from 56 s (36 atoms, 6 k-points, 5 steps) to 7.8 min (144 atoms, 4 k-points, 8 steps) on 16 vCPUs (Intel Xeon), summing to 29 min.", "r²SCAN+U single point, 17 runs (spin-polarised): from 14 s (36 atoms, 36 k-points) to 17 min (108 atoms, 8 k-points, cell with vacuum) on 16 vCPUs, summing to 66 min.", "r²SCAN+U single point, 3 runs (18 atoms, spin-polarised): from 66 s (56 k-points) to 94 s (120 k-points) on 4 vCPUs (Intel Xeon), summing to 3.8 min.", "r²SCAN+U single point, 2 runs (108 atoms, 40 k-points, spin-polarised, cell with vacuum): 20 to 44 min each on 32 vCPUs (Intel Xeon).", "r²SCAN+U single point with band energies, 4 runs (spin-polarised, cell with vacuum): from 2.6 min (72 atoms, 12 k-points, bands at 18 k-points) to 15 min (144 atoms, 6 k-points, bands at 14 k-points) on 16 vCPUs (Intel Xeon), summing to 28 min.", "r²SCAN+U single point with band energies (18 atoms, 36 k-points, bands at 1 k-point, spin-polarised): 26 s on 4 vCPUs (Intel Xeon).", "HSE06 single point with band energies (18 atoms, 36 k-points, bands at 2 k-points, spin-polarised): 2.3 min on 16 vCPUs (Intel Xeon).", "HSE06 single point, 4 runs (spin-polarised, cell with vacuum): from 2.6 min (36 atoms, 6 k-points) to 24 min (90 atoms, 4 k-points) on 16 vCPUs (Intel Xeon), summing to 46 min.", "Together these used 84 vCPU-hours.", "These runs were for 6 cuts of its faces together."]}}